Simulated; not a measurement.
{"formula": "C14H12N2O5", "space_group": "P-1", "property": "electric field gradients and quadrupole couplings", "method": {"name": "r²SCAN+rVV10", "program": "dft", "known_error": "In our tests on 74 crystals, 83 quadrupole couplings of various elements lay typically 10% from the measured ones, and within 25% four times in five, though small ones can be far off."}, "notes": ["The gradients are for atoms at rest. Vzz is the tensor's principal value of largest size. A coupling is the size of eQVzz/h, for the isotope's tabulated quadrupole moment Q (Stone, IAEA, INDC(NDS)-0833, 2021). A site's number counts its element's sites in the structure's order.", "Our tests had no ²H, and no ¹⁴N in a molecule. Where water or a CH₃, NH₃ or NH₄ group turns, a measured coupling is an average, and can be far smaller.", "The remaining notes are on the crystal's structure and ground state.", "In a crystal of molecules, the gap in r²SCAN+rVV10 was typically 35 to 45% narrower than by G₀W₀ in our tests."], "caution": "Some of these results are doubtful; see the notes after them.", "structure": {"cell": {"a": 5.243, "b": 9.255, "c": 13.449, "alpha": 74.46, "beta": 87.19, "gamma": 76.72}, "sites": [["C", "2i", 0.0023, 0.3448, 0.378], ["C", "2i", 0.1086, 0.777, 0.5496], ["C", "2i", 0.1183, 0.0825, 0.8218], ["C", "2i", 0.2757, 0.6024, 0.1253], ["C", "2i", 0.2914, 0.8489, 0.5654], ["C", "2i", 0.3008, 0.651, 0.0202], ["C", "2i", 0.2852, 0.1896, 0.7832], ["C", "2i", 0.323, 0.2429, 0.6778], ["C", "2i", 0.3931, 0.1984, 0.961], ["C", "2i", 0.4165, 0.6551, 0.1893], ["C", "2i", 0.4171, 0.2421, 0.8525], ["C", "2i", 0.4387, 0.8314, 0.6607], ["C", "2i", 0.4695, 0.7492, 0.977], ["C", "2i", 0.4835, 0.3444, 0.6422], ["H", "2i", 0.0273, 0.8109, 0.472], ["H", "2i", 0.0959, 0.0374, 0.9043], ["H", "2i", 0.1518, 0.5243, 0.1611], ["H", "2i", 0.1927, 0.6125, 0.9694], ["H", "2i", 0.2308, 0.2049, 0.6227], ["H", "2i", 0.245, 0.0795, 0.2507], ["H", "2i", 0.2486, 0.6724, 0.7343], ["H", "2i", 0.2803, 0.5255, 0.3283], ["H", "2i", 0.2648, 0.1237, 0.9971], ["H", "2i", 0.3427, 0.9342, 0.4995], ["H", "2i", 0.4916, 0.7817, 0.8941], ["H", "2i", 0.5145, 0.3885, 0.5606], ["O", "2i", 0.072, 0.6072, 0.7165], ["O", "2i", 0.149, 0.0613, 0.1932], ["O", "2i", 0.1667, 0.396, 0.4147], ["O", "2i", 0.406, 0.7313, 0.745], ["O", "2i", 0.4054, 0.0838, 0.3447], ["N", "2i", 0.0046, 0.9603, 0.242], ["N", "2i", 0.3917, 0.6078, 0.2936]], "relaxed_in": "r²SCAN+rVV10", "starting_structure": "a measured one from the Crystallography Open Database"}, "values": {"sites": {"C1": {"Vzz_1e21_V_per_m2": 3.55, "asymmetry": 0.34}, "C2": {"Vzz_1e21_V_per_m2": 3.24, "asymmetry": 0.45}, "C3": {"Vzz_1e21_V_per_m2": 1.71, "asymmetry": 0.42}, "C4": {"Vzz_1e21_V_per_m2": 2.84, "asymmetry": 0.45}, "C5": {"Vzz_1e21_V_per_m2": 3.42, "asymmetry": 0.52}, "C6": {"Vzz_1e21_V_per_m2": 3.51, "asymmetry": 0.09}, "C7": {"Vzz_1e21_V_per_m2": 3.69, "asymmetry": 0.23}, "C8": {"Vzz_1e21_V_per_m2": 2.61, "asymmetry": 0.25}, "C9": {"Vzz_1e21_V_per_m2": 2.95, "asymmetry": 0.32}, "C10": {"Vzz_1e21_V_per_m2": -2.83, "asymmetry": 0.46}, "C11": {"Vzz_1e21_V_per_m2": 2.38, "asymmetry": 0.3}, "C12": {"Vzz_1e21_V_per_m2": 3.64, "asymmetry": 0.51}, "C13": {"Vzz_1e21_V_per_m2": 3.5, "asymmetry": 0.17}, "C14": {"Vzz_1e21_V_per_m2": 3.23, "asymmetry": 0.96}, "H1": {"Vzz_1e21_V_per_m2": 2.86, "asymmetry": 0.05, "isotope": "2H", "quadrupole_coupling_size_MHz": 0.197, "highest_NQR_line_MHz": 0.151}, "H2": {"Vzz_1e21_V_per_m2": 2.8, "asymmetry": 0.09, "isotope": "2H", "quadrupole_coupling_size_MHz": 0.194, "highest_NQR_line_MHz": 0.149}, "H3": {"Vzz_1e21_V_per_m2": 2.69, "asymmetry": 0.08, "isotope": "2H", "quadrupole_coupling_size_MHz": 0.186, "highest_NQR_line_MHz": 0.143}, "H4": {"Vzz_1e21_V_per_m2": 2.87, "asymmetry": 0.05, "isotope": "2H", "quadrupole_coupling_size_MHz": 0.198, "highest_NQR_line_MHz": 0.151}, "H5": {"Vzz_1e21_V_per_m2": 2.98, "asymmetry": 0.05, "isotope": "2H", "quadrupole_coupling_size_MHz": 0.206, "highest_NQR_line_MHz": 0.157}, "H6": {"Vzz_1e21_V_per_m2": 2.2, "asymmetry": 0.25, "isotope": "2H", "quadrupole_coupling_size_MHz": 0.152, "highest_NQR_line_MHz": 0.124}, "H7": {"Vzz_1e21_V_per_m2": 0.57, "asymmetry": 0.74, "isotope": "2H", "quadrupole_coupling_size_MHz": 0.039, "highest_NQR_line_MHz": 0.037}, "H8": {"Vzz_1e21_V_per_m2": 1.88, "asymmetry": 0.2, "isotope": "2H", "quadrupole_coupling_size_MHz": 0.13, "highest_NQR_line_MHz": 0.104}, "H9": {"Vzz_1e21_V_per_m2": 2.91, "asymmetry": 0.07, "isotope": "2H", "quadrupole_coupling_size_MHz": 0.201, "highest_NQR_line_MHz": 0.154}, "H10": {"Vzz_1e21_V_per_m2": 2.64, "asymmetry": 0.07, "isotope": "2H", "quadrupole_coupling_size_MHz": 0.182, "highest_NQR_line_MHz": 0.14}, "H11": {"Vzz_1e21_V_per_m2": 2.8, "asymmetry": 0.04, "isotope": "2H", "quadrupole_coupling_size_MHz": 0.193, "highest_NQR_line_MHz": 0.147}, "H12": {"Vzz_1e21_V_per_m2": 2.85, "asymmetry": 0.06, "isotope": "2H", "quadrupole_coupling_size_MHz": 0.197, "highest_NQR_line_MHz": 0.15}, "O1": {"Vzz_1e21_V_per_m2": 10.3, "asymmetry": 0.85, "isotope": "17O", "quadrupole_coupling_size_MHz": 6.4, "highest_NQR_line_MHz": 1.74}, "O2": {"Vzz_1e21_V_per_m2": 19.3, "asymmetry": 0.33, "isotope": "17O", "quadrupole_coupling_size_MHz": 11.9, "highest_NQR_line_MHz": 3.51}, "O3": {"Vzz_1e21_V_per_m2": -12.9, "asymmetry": 0.42, "isotope": "17O", "quadrupole_coupling_size_MHz": 7.99, "highest_NQR_line_MHz": 2.32}, "O4": {"Vzz_1e21_V_per_m2": 10.9, "asymmetry": 0.38, "isotope": "17O", "quadrupole_coupling_size_MHz": 6.75, "highest_NQR_line_MHz": 1.97}, "O5": {"Vzz_1e21_V_per_m2": -13.3, "asymmetry": 0.39, "isotope": "17O", "quadrupole_coupling_size_MHz": 8.23, "highest_NQR_line_MHz": 2.4}, "N1": {"Vzz_1e21_V_per_m2": -12.5, "asymmetry": 0.22, "Vzz_axis": "at 36° to its shortest bond (to C)", "isotope": "14N", "quadrupole_coupling_size_MHz": 6.19, "highest_NQR_line_MHz": 4.98}, "N2": {"Vzz_1e21_V_per_m2": 2.75, "asymmetry": 0.1, "Vzz_axis": "at 83° to the line to its nearest atom, an H", "isotope": "14N", "quadrupole_coupling_size_MHz": 1.36, "highest_NQR_line_MHz": 1.05}}}, "ground_state": {"method": "r²SCAN+rVV10", "program": "dft", "energy_above_hull_meV_per_atom": 266, "magnetic_order": "none"}, "notes_on_the_results": {"notes": ["By Löwdin's projections, N1's p orbital along the axis of Vzz holds 1.55 electrons, and the two across it 1.01 each on average; N2's p orbital along the axis of Vzz holds 1.18 electrons, and the two across it 1.37 each on average. These counts move charge from anions to cations, so they compare only between sites with like neighbours, and to about 0.03 electron. In our tests such counts followed large changes of a gradient, but not always those of about 10%.", "Where the asymmetry is near 1, Vzz's sign and axis say little.", "The remaining notes are on the crystal's structure and ground state.", "Its volume ends 8% smaller than in the measured structure from which it began. The calculation leaves out thermal and zero-point expansion."]}, "run_times": {"this_property": ["r²SCAN+rVV10 single point with electric field gradients (66 atoms, 80 k-points): 42 s on 16 vCPUs (Intel Xeon).", "r²SCAN+rVV10 single point (66 atoms, 80 k-points): 67 s on 16 vCPUs (Intel Xeon).", "Together these used 29 vCPU-minutes."]}}